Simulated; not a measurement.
{"formula": "TiPtSn", "space_group": "F-43m", "property": "relaxed structure and ground state", "method": {"name": "r²SCAN+rVV10", "program": "dft", "spin_orbit_shift_from": {"band gap": "r²SCAN+rVV10+SOC", "formation energy": "r²SCAN+rVV10+SOC"}, "in_general": "The crystal is relaxed with density functional theory in a plane-wave PAW code, using r²SCAN+rVV10, with spin. That is r²SCAN, a meta-GGA functional, with the nonlocal rVV10 term for dispersion forces. DFT starts from a learned potential's guess (PET-MAD or PET-OMat) where that lies near the starting structure, and from the starting structure too where the guess goes far. A few collinear magnetic orders are tried wherever a moment survives, and the relaxation keeps the starting symmetry unless such an order lowers it. All this is at 0 K, for perfectly ordered crystals, without zero-point energy, spin–orbit coupling or a Hubbard U."}, "values": {"volume_Å3_per_atom": 19.56, "density_g_per_cm3": 10.23, "formation_energy_eV_per_atom": -0.933, "cohesive_energy_eV_per_atom": 5.77, "band_gap_eV": 0.99, "least_direct_gap_eV": 1.69, "formation_energy_with_spin_orbit_eV_per_atom": -0.929, "band_gap_with_spin_orbit_eV": 0.88, "magnetic_order": "none"}, "structure": {"cell": {"a": 6.169}, "sites": [["Ti", "4a", 0, 0, 0], ["Pt", "4c", 0.25, 0.25, 0.25], ["Sn", "4b", 0.5, 0.5, 0.5]], "relaxed_in": "r²SCAN+rVV10", "starting_structure": "a measured one from the Crystallography Open Database", "before_relaxation": {"space_group": "F-43m", "cell": {"a": 6.16}, "sites": [["Ti", "4a", 0, 0, 0], ["Pt", "4c", 0.25, 0.25, 0.25], ["Sn", "4b", 0.5, 0.5, 0.5]]}}, "measured": ["Measured at an unlisted temperature: a = 6.160 Å (Palstra et al., Journal of Magnetism and Magnetic Materials 67, 331, 1987; COD 1522660). The relaxed volume is 0.4% larger."], "notes_on_the_results": {"notes": ["Relaxed TiPtSn: space group F-43m, 3 atoms in the primitive cell, 19.56 Å³ per atom, 10.23 g/cm³", "Neighbours: Ti has 4 Pt at 2.67 Å and 6 Sn at 3.08 Å. Pt has 4 Ti at 2.67 Å and 4 Sn at 2.67 Å. Sn has 4 Pt at 2.67 Å and 6 Ti at 3.08 Å.", "Formation energy: −0.933 eV per atom, from ω-Ti (space group P6/mmm, lower in r²SCAN+rVV10 than its usual form), fcc Pt (space group Fm-3m) and grey Sn (space group Fd-3m).", "Magnetism: no moments survive from a start with parallel spins.", "Band gap (r²SCAN+rVV10): 0.99 eV, indirect, from Γ to X. The least direct gap is 1.69 eV, at a point near k = (0.29, 0.29, 0). Here k is in the reciprocal axes of the conventional cell.", "Band gap in r²SCAN+rVV10, with spin–orbit coupling: 0.88 eV, against 0.99 eV without it. With it the least direct gap is 1.56 eV.", "In r²SCAN+rVV10 the coupling raises the formation energy by 0.004 eV per atom, to −0.929."]}, "run_times": {"this_calculation": ["r²SCAN+rVV10 single point, 3 runs (3 atoms): from 5 s (9×9×9 k-mesh) to 17 s (6×6×6 k-mesh, spin-polarised) on 4 vCPUs (Intel Xeon), summing to 28 s.", "r²SCAN+rVV10 relaxation (3 atoms, 7×7×7 k-mesh, 5 steps): 7 s on 4 vCPUs (Intel Xeon).", "r²SCAN+rVV10 single point with band energies, 2 runs (3 atoms, 6×6×6 k-mesh): 7 s (bands at 46 k-points) and 7 s (bands at 15 k-points) on 4 vCPUs (Intel Xeon).", "r²SCAN+rVV10+SOC single point with band energies, 2 runs (3 atoms, 5×5×5 k-mesh): 8 s (bands at 10 k-points) and 11 s (with a search for the band edges over many further k-points) on 4 vCPUs (Intel Xeon).", "Together these used 4.5 vCPU-minutes."]}}